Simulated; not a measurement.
{"formula": "LaPd2AsP", "space_group": "P4/nmm", "property": "optical response and colour of a metal", "method": {"name": "r²SCAN", "program": "dft", "known_error": "In our tests on 21 metals, its reflectance near 633 nm missed the measured one by 4 percentage points in the median, but by 19 to 28 in copper, TiN and AuAl₂, and in an earlier test by 38 in VN."}, "notes": ["The spectrum is that of independent particles, without local fields or spin–orbit coupling. The free electrons' damping isn't calculated, but taken as 0.1 eV. The transitions between bands are smeared by 0.1 eV, and their lifetimes, which would smooth peaks and dips, are left out.", "A reflectance is a flat surface's at normal incidence, and the colour is that of its mirror reflection in daylight. They and ε are means over polarisations. The film is free-standing and has that mean ε, and the sunlight is AM1.5G. The sphere is far smaller than the wavelength, and a value for a range is a mean over photon energy. The dip is the lowest clear local minimum from 390 to 750 nm, and its place is only rough.", "r²SCAN misplaces the f levels of La, so the transitions from or to them are unreliable.", "The lowest plasmon is taken as the first energy at which ε₁ rises through zero with an ε₂ under 2, or under 5 if that zero is sharp. The strongest peak of energy loss can lie far higher. Over 8 eV ε₁ often grazes zero, so the plasmon can be many eV wide, and another zero could have counted. Its energy hasn't been tested against measurement."], "structure": {"origin_choice": 2, "cell": {"a": 4.392, "c": 9.754}, "sites": [["La", "2c", 0.25, 0.25, 0.2448], ["Pd", "2a", 0.75, 0.25, 0], ["Pd", "2c", 0.25, 0.25, 0.6285], ["As", "2b", 0.75, 0.25, 0.5], ["P", "2c", 0.25, 0.25, 0.8726]], "relaxed_in": "r²SCAN", "starting_structure": "a calculated one from the Open Quantum Materials Database"}, "values": {"unscreened_plasma_energy_of_free_electrons_eV": 4.0, "least_unscreened_plasma_energy_over_polarisations_eV": 2.99, "polarisation_of_plasmon_and_onset": "across c", "lowest_plasmon_eV": 15.12, "interband_onset_eV": null, "reflectance_percent": {"450 nm": 45, "550 nm": 44, "633 nm": 40, "650 nm": 41}, "permittivity_at_633_nm": {"ε1": 2.6, "ε2": 11}, "dip_in_reflectance": {"wavelength_nm": 630, "reflectance_percent": 40}, "interband_ε2": {"0.5 eV": 71, "0.75 eV": 54, "1 eV": 24, "1.25 eV": 18, "1.5 eV": 14, "2 eV": 11, "3 eV": 11, "5 eV": 7.6}, "colour_CIELAB": {"L*": 71, "a*": -1, "b*": -1, "C*": 2}, "sunlight_absorbed_by_an_opaque_piece_percent": 46, "daylight_through_a_10_nm_film_percent": 34, "width_of_hyperbolic_range_eV": 0.0, "absorption_of_a_small_sphere_in_water_um2_per_um3": {"400 to 700 nm": 18, "700 to 1350 nm": 8.4}, "mean_interband_ε2_from_800_to_2500_nm": 34}, "ground_state": {"method": "r²SCAN", "program": "dft", "energy_above_hull_meV_per_atom": 32, "magnetic_order": "none"}, "notes_on_the_results": {"notes": ["The free electrons' plasma energy is 4.00 eV (4.4 across c and 3.0 along c). The plasmon is given for light polarised across c, where the crystal conducts best. That polarisation's ε₁ first rises through zero at 1.86 eV, but with an ε₂ of 11 that is too damped to count as a plasmon. The lowest zero that is sharp, or has little loss, is the plasmon at 15.12 eV.", "Up to 8 eV, the mean ε₂ of the transitions between bands has a local peak of 71 at 0.5 eV. For light polarised across c, the ε₂ of the transitions between bands is already over 1 at 0.3 eV, the lowest energy that is looked at, so no onset is given. A clear window, in which it stays under 1 just above the plasmon, is looked for only where the plasmon lies under 5 eV.", "At 633 nm, depending on the polarisation, it reflects 41% across c and 38% along c, a contrast of 4 points by the unrounded values.", "Between 0.5 and 5 eV, a small sphere of it in water absorbs with its most prominent peak at 1.80 eV, where its cross-section for each volume is 16 μm² per μm³ and ε is −1.5 + 11i for the polarisation that absorbs most. By 5 eV that cross-section has risen further, to 46. The sphere's plasmon needs ε₁ near −3.5 and a small ε₂.", "From 5.75 eV to 6.33 eV, ε₁ is negative for one polarisation and positive for another, and that is the widest of several such stretches. But to count as hyperbolic it has to be larger in size than ε₂ in both, and no such range is 0.05 eV wide. Within that stretch it comes nearest at 5.86 eV, where ε is 0.54 + 7.5i across c and −0.54 + 7.8i along c."]}, "run_times": {"this_property": ["r²SCAN single point with independent-particle optics (10 atoms, 294 k-points, 147-point k-mesh for the optics, 167 bands, k·p interpolation between the k-points): 88 s on 4 vCPUs (AMD EPYC)."]}}